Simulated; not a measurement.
{"material": "ScIn₃ on Si(110)", "family": "metallic compounds on silicon and germanium", "design": {"semiconductor": "Si", "face": "(110)", "contact": "ScIn3"}, "name": "ScIn₃ on Si(110)", "semiconductor": "Si", "semiconductor_face": "(110)", "contact": "ScIn3", "contact_structure": "relaxed from COD 1539387", "contact_space_group": "Pm-3m", "spin": "none, so any magnetic order is left out", "terminating_element": null, "segregated_element": null, "method": "Periodic cells of alternating semiconductor and contact, each with two interfaces and its own orientation of the contact, which takes the strain. The learned potential PET-MAD chose each cell's endings and arrangement. Our DFT code then relaxed all but the semiconductor's middle in r²SCAN (PAW, 480 eV). A barrier joins r²SCAN's Fermi level to the bulk's HSE06 band edges through the electrostatic potential in that middle, with spin–orbit coupling in the valence edge. It and the interface energy are means of the cell's two interfaces. The interface energy is against the bulk semiconductor and the strained contact, whose strain energy is the learned potential's, at the chemical potentials given, which are in the middle of any range that is left free, and against the pure element for any added atoms. That with no reservoir has each cell at the potentials that favour it least, of those that the two crystals allow. A relaxation has settled once its forces are under 0.12 eV/Å and the next step promises under 0.03 eV, or once they are under 0.35 eV/Å and two steps have gained under 0.03 eV.", "check_against_measurements": {"summary": "This method failed its comparison with measurements on such contacts. Against published barriers of 12 compound contacts on Si and Ge, half of them sputtered nitrides and most with one reading, it was 0.30 eV off (root mean square). The difference between two contacts was 0.36 eV off, which is worse than the 0.26 eV of predicting none, and had the right sign in only 7 of 18 pairs that differ by 0.2 eV or more. Three of the nitrides, including the worst miss, had an amorphous layer at the interface, which the calculation lacks, but it fails without them too. SiGe and interface energies are unchecked. So these values are this method's, and aren't known to be a real contact's.", "properties": {}}, "notes": ["with one cell, the barrier is that of the arrangement found, and another search could give a different one", "every interface is clean and at 0 K; the search lets the outer 3 to 4 Å of each crystal mix, which for a reactive metal can take up most or all of the contact, as that may be only 11 Å thick", "the search is short and can miss the lowest arrangement, and the barriers have no image lowering or band bending", "the k-mesh is shifted to leave out the zone's centre, so states at a band's very edge aren't sampled; a negative barrier means that the Fermi level lies in the band, and its size is rough", "VASP supplied the band edges' small steps from the k-mesh to the true extrema, and the spin–orbit shift"], "electron_barrier_eV": 0.34, "hole_barrier_eV": 0.78, "hse06_band_gap_eV": 1.12, "interface_energy_J_per_m2": 0.67, "interface_energy_with_no_reservoir_J_per_m2": 1.11, "values_are": "means over the cells", "cells_without_a_result": 0, "barrier_standard_error_eV": 0.14, "barrier_standard_error_is": "from the 0.14 eV by which such a contact's cells usually scatter", "chemical_potentials_against_the_elements_eV": {"Si": 0.0, "Sc": -0.81, "In": -0.27}, "cells": [{"contact_face": "(110)", "contact_strains_percent": [-1.1, -1.1], "area_angstrom2": 83.7, "formula": "In37Sc18Si104", "electron_barrier_eV": 0.34, "hole_barrier_eV": 0.78, "interface_energy_J_per_m2": 0.67, "k_mesh": [4, 4, 1], "largest_force_eV_per_angstrom": 0.063, "relaxation_settled": true, "thickest_mixed_layer_angstrom": 0.0, "contact_atoms": 55, "contact_atoms_over_3.6_angstrom_from_the_semiconductors": 38, "structure_from_the_learned_potential": {"lattice_angstrom": [[7.693, 0.0, 0.0], [0.0, 10.879, 0.0], [2.173, -4.967, 39.954]], "species": ["In", "In", "In", "Sc", "Sc", "Sc", "In", "In", "In", "In", "In", "In", "Sc", "In", "Sc", "Sc", "In", "Sc", "Sc", "Si", "Si", "Si", "Si", "Si", "Si", "Si", "Si", "Si", "Si", "Si", "Si", "Si", "Si", "Si", "Si", "Si", "Si", "Si", "Si", "Si", "Si", "Si", "Si", "Si", "Si", "Si", "Si", "Si", "Si", "Si", "Si", "Si", "Si", "Si", "Si", "Si", "Si", "Si", "Si", "Si", "Si", "Si", "Si", "Si", "Si", "Si", "Si", "Si", "Si", "Si", "Si", "Si", "Si", "Si", "Si", "Si", "Si", "Si", "Si", "Si", "Si", "Si", "Si", "Si", "Si", "Si", "Si", "Si", "Si", "Si", "Si", "Si", "Si", "Si", "Si", "Si", "Si", "Si", "Si", "Si", "Si", "Si", "Si", "Si", "Si", "Si", "Si", "Si", "Si", "Si", "Si", "Si", "Si", "Si", "Si", "Si", "Si", "Si", "Si", "Si", "Si", "Si", "Si", "Sc", "Sc", "In", "Sc", "Sc", "In", "In", "In", "In", "In", "In", "In", "Sc", "In", "Sc", "Sc", "In", "In", "In", "In", "In", "In", "In", "In", "Sc", "Sc", "Sc", "In", "In", "In", "In", "In", "In", "In", "In", "In"], "cartesian_positions_angstrom": [[5.903, 5.756, -16.872], [3.301, 9.468, -16.876], [0.703, 2.166, -16.841], [0.804, 7.66, -17.001], [3.25, 3.904, -16.926], [5.845, 0.37, -16.742], [5.945, 8.463, -15.376], [0.785, 4.94, -15.355], [3.38, 6.467, -15.255], [5.617, 3.126, -15.207], [0.77, 10.407, -15.105], [3.235, 1.309, -14.887], [3.528, 9.093, -13.897], [0.664, 7.685, -13.879], [0.417, 2.502, -13.796], [5.899, 5.736, -13.555], [5.981, 0.27, -13.384], [2.158, 5.574, -12.553], [1.736, 0.115, -12.153], [4.152, 4.088, -11.701], [5.953, 2.564, -11.693], [5.649, 7.92, -11.689], [2.08, 2.806, -11.659], [0.014, 4.159, -11.567], [1.869, 8.215, -11.485], [7.439, 9.439, -11.472], [3.916, 9.522, -11.366], [3.891, 5.35, -9.681], [1.932, 1.458, -9.647], [1.943, 6.731, -9.638], [5.737, 6.788, -9.627], [5.821, 1.423, -9.625], [7.664, 5.43, -9.603], [7.686, 0.016, -9.609], [3.876, 0.09, -9.555], [1.956, 8.142, -7.722], [5.78, 8.173, -7.719], [0.038, 9.509, -7.703], [3.83, 4.075, -7.699], [5.766, 2.742, -7.687], [3.856, 9.534, -7.681], [1.906, 2.731, -7.668], [7.686, 4.092, -7.668], [5.77, 6.815, -5.782], [5.777, 1.36, -5.775], [1.932, 6.803, -5.775], [1.921, 1.347, -5.762], [0.003, -0.01, -5.773], [0.001, 5.459, -5.758], [3.85, 0.004, -5.758], [3.849, 5.444, -5.775], [0.0, 9.519, -3.846], [0.0, 4.08, -3.846], [3.846, 9.519, -3.846], [3.846, 4.08, -3.846], [1.923, 2.72, -3.846], [1.923, 8.159, -3.846], [5.77, 2.72, -3.846], [5.77, 8.159, -3.846], [1.923, 1.36, -1.923], [1.923, 6.8, -1.923], [5.77, 1.36, -1.923], [5.77, 6.8, -1.923], [3.846, 5.44, -1.923], [3.846, 0.0, -1.923], [0.0, 5.44, -1.923], [0.0, 0.0, -1.923], [3.846, 4.08, 0.0], [3.846, 9.519, 0.0], [0.0, 4.08, 0.0], [0.0, 9.519, 0.0], [5.77, 8.159, 0.0], [5.77, 2.72, 0.0], [1.923, 8.159, 0.0], [1.923, 2.72, 0.0], [5.77, 6.8, 1.923], [5.77, 1.36, 1.923], [1.923, 6.8, 1.923], [1.923, 1.36, 1.923], [0.0, 0.0, 1.923], [0.0, 5.44, 1.923], [3.846, 0.0, 1.923], [3.846, 5.44, 1.923], [0.0, 9.519, 3.846], [0.0, 4.08, 3.846], [3.846, 9.519, 3.846], [3.846, 4.08, 3.846], [1.923, 2.72, 3.846], [1.923, 8.159, 3.846], [5.77, 2.72, 3.846], [5.77, 8.159, 3.846], [1.918, 1.35, 5.768], [1.922, 6.803, 5.773], [5.768, 1.352, 5.762], [5.765, 6.802, 5.77], [3.841, 5.449, 5.766], [3.843, 0.002, 5.768], [-0.004, 5.443, 5.769], [-0.004, -0.015, 5.78], [5.755, 2.729, 7.67], [3.826, 4.071, 7.678], [-0.002, 4.069, 7.682], [-0.001, 9.494, 7.708], [1.914, 2.711, 7.69], [3.844, 9.523, 7.696], [1.937, 8.152, 7.708], [5.753, 8.148, 7.707], [5.781, 1.354, 9.578], [0.001, -0.002, 9.613], [5.768, 6.736, 9.608], [3.814, 0.025, 9.617], [0.012, 5.416, 9.604], [1.912, 6.807, 9.65], [3.828, 5.366, 9.651], [1.891, 1.405, 9.654], [5.831, 8.175, 11.458], [5.914, 2.688, 11.485], [3.806, 9.519, 11.532], [1.749, 8.215, 11.577], [7.629, 9.7, 11.656], [0.031, 4.216, 11.623], [3.861, 4.009, 11.645], [1.806, 2.689, 11.65], [3.808, 6.675, 12.24], [3.865, 1.289, 12.55], [0.704, 6.31, 13.427], [0.152, 1.043, 13.438], [5.735, 4.343, 13.69], [5.423, 9.939, 13.735], [5.551, 7.173, 14.831], [3.029, 5.224, 14.945], [0.418, 9.009, 15.023], [2.727, 10.879, 15.02], [0.518, 3.501, 15.146], [5.366, 1.768, 15.223], [0.372, 6.289, 16.612], [2.952, 8.051, 16.5], [2.941, 2.669, 16.787], [5.46, 9.826, 16.782], [0.295, 0.831, 16.698], [5.54, 4.49, 16.757], [2.893, 10.765, 18.225], [5.471, 7.167, 18.266], [0.367, 3.557, 18.301], [5.484, 1.737, 18.328], [0.384, 8.952, 18.242], [2.907, 5.418, 18.25], [0.357, 0.8, 19.889], [2.914, 8.092, 19.9], [5.46, 4.456, 19.914], [2.908, 2.641, 19.873], [5.496, 9.881, 19.892], [0.336, 6.279, 19.891], [0.34, 8.957, 21.528], [2.888, 5.403, 21.51], [5.521, 1.727, 21.518], [2.905, 10.792, 21.455], [5.458, 7.152, 21.538], [0.347, 3.564, 21.48]]}, "structure_relaxed_in_r2scan": {"lattice_angstrom": [[7.693, 0.0, 0.0], [0.0, 10.879, 0.0], [2.171, -4.972, 40.014]], "species": ["In", "In", "In", "Sc", "Sc", "Sc", "In", "In", "In", "In", "In", "In", "Sc", "In", "Sc", "Sc", "In", "Sc", "Sc", "Si", "Si", "Si", "Si", "Si", "Si", "Si", "Si", "Si", "Si", "Si", "Si", "Si", "Si", "Si", "Si", "Si", "Si", "Si", "Si", "Si", "Si", "Si", "Si", "Si", "Si", "Si", "Si", "Si", "Si", "Si", "Si", "Si", "Si", "Si", "Si", "Si", "Si", "Si", "Si", "Si", "Si", "Si", "Si", "Si", "Si", "Si", "Si", "Si", "Si", "Si", "Si", "Si", "Si", "Si", "Si", "Si", "Si", "Si", "Si", "Si", "Si", "Si", "Si", "Si", "Si", "Si", "Si", "Si", "Si", "Si", "Si", "Si", "Si", "Si", "Si", "Si", "Si", "Si", "Si", "Si", "Si", "Si", "Si", "Si", "Si", "Si", "Si", "Si", "Si", "Si", "Si", "Si", "Si", "Si", "Si", "Si", "Si", "Si", "Si", "Si", "Si", "Si", "Si", "Sc", "Sc", "In", "Sc", "Sc", "In", "In", "In", "In", "In", "In", "In", "Sc", "In", "Sc", "Sc", "In", "In", "In", "In", "In", "In", "In", "In", "Sc", "Sc", "Sc", "In", "In", "In", "In", "In", "In", "In", "In", "In"], "cartesian_positions_angstrom": [[5.921, 5.77, -16.899], [3.327, 9.479, -16.898], [0.718, 2.19, -16.878], [0.788, 7.668, -17.003], [3.276, 3.924, -16.967], [5.894, 0.36, -16.775], [5.959, 8.496, -15.376], [0.792, 4.935, -15.392], [3.385, 6.458, -15.273], [5.616, 3.153, -15.19], [0.806, 10.428, -15.14], [3.258, 1.347, -14.933], [3.559, 9.104, -13.931], [0.712, 7.737, -13.895], [0.42, 2.503, -13.84], [5.947, 5.807, -13.653], [5.998, 0.268, -13.408], [2.101, 5.546, -12.62], [1.701, 0.084, -12.164], [4.144, 4.088, -11.726], [5.941, 2.54, -11.711], [5.629, 7.892, -11.686], [2.021, 2.798, -11.645], [-0.042, 4.175, -11.589], [1.877, 8.184, -11.493], [7.428, 9.397, -11.453], [3.892, 9.515, -11.374], [3.888, 5.319, -9.68], [1.922, 1.465, -9.635], [1.944, 6.716, -9.638], [5.718, 6.782, -9.614], [5.81, 1.413, -9.634], [7.655, 5.428, -9.603], [7.679, 0.007, -9.608], [3.862, 0.084, -9.56], [1.951, 8.131, -7.724], [5.775, 8.168, -7.716], [0.036, 9.506, -7.706], [3.837, 4.068, -7.695], [5.768, 2.725, -7.685], [3.848, 9.533, -7.688], [1.909, 2.731, -7.656], [7.682, 4.087, -7.674], [5.769, 6.815, -5.779], [5.776, 1.352, -5.773], [1.931, 6.799, -5.775], [1.919, 1.345, -5.759], [0.006, -0.018, -5.774], [0.0, 5.452, -5.763], [3.847, -0.003, -5.761], [3.851, 5.439, -5.777], [0.0, 9.519, -3.846], [0.0, 4.08, -3.846], [3.846, 9.519, -3.846], [3.846, 4.08, -3.846], [1.923, 2.72, -3.846], [1.923, 8.159, -3.846], [5.77, 2.72, -3.846], [5.77, 8.159, -3.846], [1.923, 1.36, -1.923], [1.923, 6.8, -1.923], [5.77, 1.36, -1.923], [5.77, 6.8, -1.923], [3.846, 5.44, -1.923], [3.846, 0.0, -1.923], [0.0, 5.44, -1.923], [0.0, 0.0, -1.923], [3.846, 4.08, 0.0], [3.846, 9.519, 0.0], [0.0, 4.08, 0.0], [0.0, 9.519, 0.0], [5.77, 8.159, 0.0], [5.77, 2.72, 0.0], [1.923, 8.159, 0.0], [1.923, 2.72, 0.0], [5.77, 6.8, 1.923], [5.77, 1.36, 1.923], [1.923, 6.8, 1.923], [1.923, 1.36, 1.923], [0.0, 0.0, 1.923], [0.0, 5.44, 1.923], [3.846, 0.0, 1.923], [3.846, 5.44, 1.923], [0.0, 9.519, 3.846], [0.0, 4.08, 3.846], [3.846, 9.519, 3.846], [3.846, 4.08, 3.846], [1.923, 2.72, 3.846], [1.923, 8.159, 3.846], [5.77, 2.72, 3.846], [5.77, 8.159, 3.846], [1.915, 1.353, 5.765], [1.92, 6.804, 5.773], [5.767, 1.358, 5.765], [5.76, 6.806, 5.77], [3.84, 5.449, 5.764], [3.843, 0.001, 5.768], [-0.007, 5.446, 5.767], [-0.006, -0.018, 5.777], [5.754, 2.734, 7.674], [3.821, 4.075, 7.672], [-0.006, 4.084, 7.682], [-0.006, 9.493, 7.701], [1.905, 2.716, 7.679], [3.839, 9.533, 7.699], [1.936, 8.151, 7.707], [5.744, 8.145, 7.71], [5.782, 1.361, 9.574], [-0.0, 0.001, 9.588], [5.76, 6.747, 9.616], [3.806, 0.036, 9.616], [0.01, 5.426, 9.609], [1.907, 6.822, 9.657], [3.816, 5.355, 9.654], [1.883, 1.422, 9.632], [5.824, 8.207, 11.464], [5.951, 2.649, 11.519], [3.8, 9.544, 11.541], [1.754, 8.238, 11.584], [7.626, 9.744, 11.65], [0.032, 4.233, 11.632], [3.887, 3.993, 11.652], [1.784, 2.653, 11.657], [3.825, 6.662, 12.276], [3.897, 1.296, 12.636], [0.724, 6.323, 13.425], [0.169, 0.981, 13.55], [5.741, 4.338, 13.718], [5.395, 9.905, 13.766], [5.573, 7.149, 14.86], [3.024, 5.163, 14.92], [0.438, 8.998, 15.064], [2.748, 10.892, 15.082], [0.534, 3.492, 15.129], [5.392, 1.774, 15.251], [0.358, 6.299, 16.635], [2.947, 8.06, 16.535], [2.936, 2.693, 16.819], [5.471, 9.83, 16.795], [0.302, 0.84, 16.74], [5.536, 4.481, 16.776], [2.891, 10.751, 18.261], [5.47, 7.174, 18.283], [0.362, 3.568, 18.296], [5.484, 1.748, 18.35], [0.377, 8.957, 18.266], [2.909, 5.427, 18.252], [0.345, 0.818, 19.925], [2.912, 8.079, 19.934], [5.476, 4.471, 19.926], [2.905, 2.649, 19.907], [5.505, 9.869, 19.912], [0.348, 6.287, 19.908], [0.351, 8.959, 21.576], [2.904, 5.396, 21.515], [5.512, 1.752, 21.557], [2.919, 10.784, 21.473], [5.469, 7.151, 21.576], [0.362, 3.571, 21.52]]}}], "notes_on_the_results": {"notes": ["the search could add or remove atoms at the chemical potentials given, as if from a reservoir, and the interface energy includes what that gained; had the two crystals been their only source, with pure elements left over, the same cells would give 1.11 J/m², or less if those elements reacted in turn"]}, "run_times": ["structure search with the learned potential PET-MAD, 2 runs (121 to 159 atoms): 388 to 686 s each on 16 vCPUs (AMD EPYC).", "r²SCAN relaxation in our DFT code (159 atoms): 174 s on 16 vCPUs (Intel Xeon).", "r²SCAN single point in our DFT code (159 atoms): 849 s on 16 vCPUs (AMD EPYC)."]}